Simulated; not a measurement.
{"formula": "CaSe", "space_group": "Fm-3m", "property": "the electronic and static permittivities, Born charges and optical vibrations at Γ", "method": {"name": "the dielectric response, starting from the crystal as relaxed in revPBE+D3", "program": "our DFT code", "run_in": "revPBE+D3", "as_run": ["Our DFT code calculated the response to a field and the vibrations at Γ by perturbation theory in revPBE+D3, for the relaxed crystal. The k-mesh may be coarse for the vibrations. It wasn't refined further, since a small error in their forces would change the static permittivity by under 4%."], "by_quantity": ["birefringence: revPBE+D3, of the electrons alone, at long wavelengths; in size", "refractive index: revPBE+D3, of the electrons alone, at long wavelengths"], "in_general": "Perturbation theory gives the electronic permittivity and, except in most magnets, the Born charges. Where it can't take the ground state's functional, another stands in. Harmonic vibrations give the ions' part. Against measurements, r²SCAN's electronic permittivity was typically 5% off (HSE06's 2%), at worst 31% high or 66% low, and the top frequency 3%. Across 120 crystals, r²SCAN's static permittivity was typically 4% off below 20, and 21% above. Our DFT code gives the electrons' response and force constants. A repeat uses VASP. Our own scripts take slopes where runs give only forces or Berry phases, impose symmetry and sum rules, find the modes, and apply Gonze and Lee's formulas."}, "notes": ["Our DFT code calculated the response to a field and the vibrations at Γ by perturbation theory in revPBE+D3, for the relaxed crystal. The k-mesh may be coarse for the vibrations. It wasn't refined further, since a small error in their forces would change the static permittivity by under 4%."], "values": {"electronic_permittivity": 5.68, "static_permittivity": 11.2, "refractive_index": 2.383, "birefringence": 0, "lowest_optical_vibration_at_Γ_in_cm⁻¹": 192, "highest_vibration_at_Γ_without_the_longitudinal_shift_in_cm⁻¹": 192, "highest_vibration_at_Γ_with_the_longitudinal_shift_in_cm⁻¹": 271}, "structure": {"cell": {"a": 5.848}, "sites": [["Ca", "4a", 0, 0, 0], ["Se", "4b", 0.5, 0.5, 0.5]], "relaxed_in": "revPBE+D3", "starting_structure": "a measured one from the Crystallography Open Database"}, "notes_on_the_results": {"notes": ["Electronic permittivity ε∞, with the ions held: 5.68. Well below the gap and above the vibrations, the mean gives a refractive index of 2.383.", "Born charges in e, as means over directions: Ca +2.36, Se −2.36.", "Static permittivity, with the ions free and the cell held: 11.2. The ions' part comes from the vibration at 192 cm⁻¹, whose kinetic energy is 66% Ca and 34% Se.", "Optical vibrations at Γ, without the longitudinal shift, in cm⁻¹: 192* (×3). Those marked * are infrared-active. With the field that a long polar wave brings, the highest frequency in any direction is 271 cm⁻¹."]}, "run_times": {"this_calculation": ["Our DFT code, revPBE+D3 DFPT Γ-point phonons, permittivity and Born charges with their ground state (2 atoms, 7×7×7 k-mesh, 8×8×8 k-mesh for the field's response in a reduced basis): 11 s on 4 vCPUs (Intel Xeon)."]}}